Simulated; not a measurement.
{"material": "amorphous SiO₂/largely crystalline HfO₂ with an oxide layer of 75% Ge and 25% Pa", "family": "dipole layers between amorphous silica and largely crystalline hafnia", "design": {"dopant": "Pa", "codopant": "Ge", "share": 75}, "added_cations_1e14_per_cm2": {"Ge": 5.44, "Pa": 1.81}, "method": "Learned potentials made this structure. NEP89 quenched the two films, and PET-MAD relaxed them, and then, with every mass set to 25 u, melted the middle of the stack at 5000 K, held it at 3200 K for 4.5 ps, cooled it to 1400 K in 9 ps and then to 100 K, and relaxed it. r²SCAN at 500 eV (PAW, Γ point, dipole correction) then relaxed it for up to 12 steps, towards 0.12 eV/Å. Atoms tagged 0 stayed where the potentials put them, and those tagged 2 moved as one body. The undoped stacks' and crystalline oxides' values were calculated beforehand in the DFT code, with the same PAW files. A threshold shift is the vacuum step of a blank, which is the same stack with a layer of HfO₂, less this stack's.", "check_against_measurements": "This method missed its check: for six elements, differences between mean shifts were 0.32 V off, where 0.25 was allowed and predicting no change gives 0.44. That supports a large change's direction, and not its size. The other quantities are unchecked. No measured shift was compared for Ge. No measured shift was compared for Pa.", "limits": "There is no silicon channel, gate metal or fixed charge, and the layer was put at the interface by hand. The potentials have no explicit long-range electrostatics. PET-MAD's energies favour large dipoles more than r²SCAN's do, so it probably exaggerates differences between layers. The slab's free faces can set its gap. The melt's height is fixed by an assumed volume for each oxide, which the added thickness mostly repeats.", "note": "This is one small glass. Its step scatters from glass to glass by 0.6 to 1.2 V, depending on the layer, so only the mean of many is a prediction. A state's shares are as the DFT code divides it among the atoms, and another division would give other shares.", "zero_of_the_shifts": "The blank only adds HfO₂ to HfO₂, which should shift nothing, yet its vacuum step lies 0.26 ± 0.05 V from that of the stack with no layer, for an unknown cause. So the zero of these shifts is unsure by about that much, and those from the blank were mostly more negative than the measured ones. This layer's mean shift is negative from the blank and positive from the stack with no layer, so the calculation doesn't show which way it moves a threshold.", "threshold_shift_of_all_cells_V": {"mean": -0.126, "standard_error": 0.066, "cells": 125, "mean_from_the_stack_with_no_layer": 0.135}, "r2SCAN": {"vacuum_step_hafnia_less_silica_eV": -0.811, "slab_gap_eV": 2.913, "highest_filled_state_shares": {"O": 0.96, "Si": 0.0, "Hf": 0.04, "Ge": 0.0, "Pa": 0.0}, "lowest_empty_state_shares": {"O": 0.09, "Si": 0.0, "Hf": 0.0, "Ge": 0.0, "Pa": 0.9}, "threshold_shift_V": -0.36, "largest_force_left_eV_per_angstrom": 0.263, "dopants": {"Ge": {"effective_coordination_number": 4.57, "oxygen_bond_angstrom": 1.806, "share_of_its_oxygens_on_Si": 0.17, "share_of_its_oxygens_on_Hf": 0.75}, "Pa": {"effective_coordination_number": 4.98, "oxygen_bond_angstrom": 2.149, "share_of_its_oxygens_on_Si": 0.5, "share_of_its_oxygens_on_Hf": 0.2}}, "Si_O_Si_bridges": 43, "oxygens_on_one_Si": 10, "O_O_bonds": 0}, "structure_from_the_learned_potentials": {"cell_angstrom": [10.5, 10.5, 29.0], "elements": "O O O O O Si Si O O O O O O O Si O O Si O O O Si Si Si Si O O Si O O O Si O Si O O O O O O O Si O O O Si O Si O O Si Si O O Si O Si O O Si Si O O O Si O Si O O Si O Si Hf Hf Hf Hf Hf O O O O Hf O O Hf O Hf Hf Hf O O O O Hf O Hf O O O O O O O O O O O O O O O Hf Hf O Hf O Hf O O O Hf O Hf O O O O Hf O Hf O Hf Hf Hf O O O O O O O O O Hf O O O Ge Pa Ge O Ge O Ge O O O O Pa O O Ge O O O Ge O O O", "tags": "1110111100111110000111101000101100000110110110000100000100101100011000012121212121222121221112221112222122112112122122121111221111112122122122111111111111111111111111111", "positions_angstrom": [[1.308, 6.741, 16.374], [2.667, 7.441, 10.228], [2.085, 4.887, 10.017], [6.349, 4.383, 5.654], [6.846, 8.948, 9.224], [3.634, 6.75, 13.662], [3.05, 5.968, 10.796], [2.723, 6.109, 12.4], [3.03, 7.819, 6.006], [0.044, 4.913, 8.384], [1.378, 1.967, 10.88], [9.271, 5.77, 10.767], [7.434, 9.705, 11.907], [4.514, 5.301, 10.649], [1.282, 7.883, 15.126], [4.617, 9.996, 6.174], [5.6, 1.878, 5.66], [1.66, 4.864, 8.44], [2.139, 3.711, 7.408], [10.37, 3.611, 12.833], [7.403, 7.414, 11.288], [5.524, 4.102, 11.126], [2.489, 8.791, 9.339], [7.954, 4.515, 5.918], [7.685, 5.992, 10.527], [3.749, 8.804, 8.355], [10.024, 2.492, 7.34], [2.183, 3.877, 5.787], [5.693, 2.869, 10.091], [4.959, 3.397, 7.733], [0.374, 7.355, 13.891], [10.278, 1.733, 10.527], [3.728, 3.622, 5.357], [8.817, 10.15, 6.054], [9.662, 0.844, 5.322], [1.021, 2.878, 5.192], [1.15, 9.013, 8.353], [5.061, 3.437, 12.513], [6.832, 6.31, 9.149], [2.187, 6.271, 7.845], [2.95, 2.603, 13.708], [4.35, 2.068, 13.053], [5.723, 0.973, 8.133], [9.304, 8.704, 9.94], [2.481, 10.036, 10.36], [6.803, 7.678, 8.205], [1.872, 5.429, 5.379], [10.202, 9.527, 8.836], [5.679, 7.827, 7.036], [3.821, 1.171, 11.813], [5.149, 3.364, 6.106], [10.038, 2.383, 5.712], [9.385, 9.998, 7.555], [8.171, 4.303, 7.533], [5.798, 0.552, 6.55], [3.466, 1.745, 9.279], [9.48, 3.697, 8.282], [8.848, 3.365, 5.172], [9.402, 1.38, 11.856], [4.233, 8.568, 6.841], [7.778, 8.874, 10.592], [9.501, 2.962, 9.746], [7.244, 10.468, 6.171], [8.555, 5.945, 5.401], [9.135, 7.288, 6.121], [5.301, 1.322, 14.121], [4.948, 2.215, 8.833], [8.223, 7.359, 7.48], [0.26, 7.228, 6.298], [1.817, 6.752, 6.334], [8.934, 8.699, 5.319], [2.743, 1.12, 10.6], [0.835, 1.386, 23.392], [4.836, 4.797, 19.745], [3.429, 3.136, 22.307], [9.844, 8.328, 19.631], [8.677, 6.636, 22.284], [3.613, 3.137, 20.137], [2.313, 4.884, 22.012], [6.165, 3.273, 20.123], [7.558, 4.887, 21.999], [7.592, 3.336, 18.634], [4.8, 3.14, 23.781], [7.242, 10.13, 23.817], [6.094, 1.384, 23.403], [2.961, 8.712, 18.075], [3.43, 6.638, 22.304], [2.464, 3.028, 18.28], [8.675, 10.136, 22.283], [1.986, 3.133, 23.828], [7.334, 0.216, 16.483], [3.985, 5.483, 14.684], [9.683, 4.68, 15.481], [6.094, 4.886, 23.401], [10.044, 3.135, 23.759], [0.839, 4.883, 23.394], [1.733, 1.092, 18.297], [6.362, 9.271, 18.571], [3.649, 4.754, 18.042], [4.839, 1.392, 21.822], [4.84, 8.386, 21.82], [7.243, 6.636, 23.815], [1.985, 6.636, 23.821], [0.919, 3.112, 19.638], [7.559, 8.385, 21.996], [10.086, 1.389, 21.802], [7.22, 3.017, 16.592], [4.581, 3.409, 15.769], [10.087, 8.39, 21.804], [8.962, 3.037, 20.15], [3.673, 10.485, 20.07], [6.096, 8.383, 23.399], [5.266, 5.214, 16.495], [7.242, 3.137, 23.817], [0.838, 8.387, 23.392], [9.015, 4.641, 18.152], [3.428, 10.139, 22.304], [4.798, 10.139, 23.775], [1.531, 4.942, 14.494], [1.984, 10.136, 23.825], [5.61, 1.483, 16.089], [8.935, 6.605, 20.163], [5.101, 1.525, 19.743], [5.027, 7.322, 13.106], [10.045, 6.637, 23.758], [4.799, 6.637, 23.78], [4.375, 2.051, 17.963], [5.155, 8.799, 17.087], [1.932, 3.376, 16.273], [2.573, 6.641, 18.292], [8.6, 9.102, 14.511], [10.236, 4.971, 19.595], [8.676, 3.137, 22.284], [10.366, 1.34, 19.64], [2.311, 1.388, 22.009], [10.087, 4.884, 21.806], [8.772, 10.173, 20.096], [2.314, 8.39, 22.011], [4.837, 4.89, 21.821], [4.353, 6.911, 17.109], [10.043, 10.142, 23.758], [7.558, 1.385, 22.006], [6.88, 1.316, 18.838], [9.416, 10.221, 15.896], [0.693, 9.238, 15.745], [0.83, 6.971, 19.332], [9.835, 1.277, 14.745], [2.376, 10.08, 18.963], [7.045, 8.096, 13.618], [8.009, 4.088, 15.383], [9.312, 1.122, 17.97], [3.009, 3.878, 14.862], [6.967, 4.772, 11.292], [7.814, 10.338, 18.323], [2.806, 7.87, 14.509], [6.253, 4.996, 18.293], [6.919, 5.436, 15.437], [8.426, 6.303, 13.434], [10.229, 5.665, 12.792], [7.943, 3.118, 13.924], [6.178, 8.193, 15.509], [0.801, 4.932, 16.16], [10.38, 0.444, 9.597], [4.454, 10.458, 16.414], [0.838, 9.854, 19.802], [9.399, 2.242, 13.378], [9.07, 9.034, 17.812], [1.161, 4.904, 17.971], [3.59, 6.428, 20.048]]}, "structure_after_r2SCAN": {"cell_angstrom": [10.5, 10.5, 29.0], "elements": "O O O O O Si Si O O O O O O O Si O O Si O O O Si Si Si Si O O Si O O O Si O Si O O O O O O O Si O O O Si O Si O O Si Si O O Si O Si O O Si Si O O O Si O Si O O Si O Si Hf Hf Hf Hf Hf O O O O Hf O O Hf O Hf Hf Hf O O O O Hf O Hf O O O O O O O O O O O O O O O Hf Hf O Hf O Hf O O O Hf O Hf O O O O Hf O Hf O Hf Hf Hf O O O O O O O O O Hf O O O Ge Pa Ge O Ge O Ge O O O O Pa O O Ge O O O Ge O O O", "tags": "1110111100111110000111101000101100000110110110000100000100101100011000012121212121222121221112221112222122112112122122121111221111112122122122111111111111111111111111111", "positions_angstrom": [[1.094, 7.084, 16.111], [2.621, 7.48, 10.195], [2.075, 4.892, 10.012], [6.349, 4.383, 5.654], [6.84, 8.957, 9.205], [3.479, 6.981, 13.51], [3.029, 6.012, 10.733], [2.618, 6.179, 12.312], [3.03, 7.819, 6.006], [0.044, 4.913, 8.384], [1.317, 2.005, 10.844], [9.24, 5.786, 10.634], [7.387, 9.666, 11.897], [4.502, 5.387, 10.564], [1.117, 8.19, 14.833], [4.617, 9.996, 6.174], [5.6, 1.878, 5.66], [1.66, 4.864, 8.44], [2.139, 3.711, 7.408], [10.224, 3.778, 12.717], [7.368, 7.402, 11.225], [5.468, 4.159, 11.079], [2.488, 8.841, 9.329], [7.954, 4.515, 5.918], [7.652, 5.983, 10.463], [3.749, 8.804, 8.355], [10.024, 2.492, 7.34], [2.183, 3.877, 5.787], [5.641, 2.877, 10.107], [4.959, 3.397, 7.733], [0.242, 7.621, 13.582], [10.221, 1.747, 10.521], [3.728, 3.622, 5.357], [8.817, 10.15, 6.054], [9.662, 0.844, 5.322], [1.021, 2.878, 5.192], [1.15, 9.013, 8.353], [4.913, 3.613, 12.476], [6.784, 6.297, 9.103], [2.187, 6.271, 7.845], [2.747, 2.896, 13.624], [4.162, 2.286, 13.064], [5.723, 0.973, 8.133], [9.293, 8.698, 9.933], [2.482, 10.08, 10.357], [6.803, 7.678, 8.205], [1.872, 5.429, 5.379], [10.202, 9.527, 8.836], [5.679, 7.827, 7.036], [3.699, 1.301, 11.863], [5.149, 3.364, 6.106], [10.038, 2.383, 5.712], [9.385, 9.998, 7.555], [8.171, 4.303, 7.533], [5.798, 0.552, 6.55], [3.442, 1.762, 9.272], [9.48, 3.697, 8.282], [8.848, 3.365, 5.172], [9.322, 1.457, 11.848], [4.233, 8.568, 6.841], [7.764, 8.876, 10.57], [9.444, 2.962, 9.731], [7.244, 10.468, 6.171], [8.555, 5.945, 5.401], [9.135, 7.288, 6.121], [5.076, 1.614, 14.189], [4.933, 2.213, 8.831], [8.223, 7.359, 7.48], [0.26, 7.228, 6.298], [1.817, 6.752, 6.334], [8.934, 8.699, 5.319], [2.698, 1.174, 10.6], [0.45, 1.873, 23.256], [4.55, 5.261, 19.601], [3.045, 3.623, 22.172], [9.556, 8.818, 19.524], [8.293, 7.123, 22.148], [3.283, 3.627, 20.01], [1.929, 5.371, 21.876], [5.856, 3.67, 19.923], [7.174, 5.374, 21.864], [7.365, 3.672, 18.479], [4.416, 3.627, 23.645], [6.858, 10.617, 23.682], [5.71, 1.871, 23.268], [2.506, 9.136, 17.951], [3.046, 7.124, 22.169], [2.111, 3.499, 18.198], [8.291, 10.622, 22.147], [1.602, 3.62, 23.693], [7.203, 0.558, 16.306], [3.707, 5.808, 14.643], [9.444, 4.935, 15.398], [5.71, 5.372, 23.265], [9.66, 3.622, 23.623], [0.455, 5.37, 23.258], [1.312, 1.562, 18.193], [6.388, 9.482, 18.358], [3.363, 5.194, 17.89], [4.455, 1.879, 21.686], [4.456, 8.873, 21.685], [6.859, 7.123, 23.679], [1.601, 7.123, 23.685], [0.583, 3.616, 19.571], [7.175, 8.872, 21.861], [9.702, 1.876, 21.667], [6.924, 3.495, 16.402], [4.341, 3.766, 15.696], [9.703, 8.877, 21.668], [8.627, 3.579, 20.079], [3.308, 10.942, 19.92], [5.712, 8.87, 23.263], [5.034, 5.588, 16.382], [6.858, 3.624, 23.681], [0.454, 8.874, 23.256], [8.671, 5.1, 18.028], [3.044, 10.626, 22.168], [4.414, 10.626, 23.64], [1.28, 5.214, 14.322], [1.6, 10.623, 23.689], [5.357, 1.88, 16.153], [8.595, 7.11, 20.024], [4.703, 1.996, 19.6], [4.9, 7.433, 12.925], [9.661, 7.124, 23.623], [4.414, 7.124, 23.645], [3.913, 2.467, 17.844], [5.107, 9.113, 16.922], [1.665, 3.767, 16.168], [2.272, 7.107, 18.143], [8.451, 9.075, 14.459], [9.876, 5.472, 19.461], [8.292, 3.624, 22.148], [10.043, 1.852, 19.584], [1.927, 1.875, 21.873], [9.703, 5.371, 21.67], [8.422, 10.673, 19.944], [1.93, 8.876, 21.875], [4.453, 5.377, 21.686], [4.136, 7.337, 17.004], [9.658, 10.628, 23.622], [7.174, 1.872, 21.87], [6.31, 1.662, 18.44], [9.204, 10.381, 15.656], [0.547, 9.554, 15.424], [0.49, 7.43, 19.165], [9.644, 1.523, 14.661], [1.999, 10.536, 18.822], [6.963, 7.996, 13.528], [7.764, 4.452, 15.132], [8.77, 1.942, 18.056], [2.777, 4.175, 14.78], [6.932, 4.781, 11.241], [7.582, 10.83, 18.141], [2.644, 8.181, 14.217], [5.978, 5.415, 18.148], [6.65, 5.819, 15.134], [8.422, 6.304, 13.282], [10.285, 5.817, 12.61], [7.754, 3.339, 13.771], [5.961, 8.493, 15.271], [0.546, 5.298, 16.013], [10.342, 0.435, 9.622], [4.298, 10.78, 16.48], [0.513, 10.353, 19.772], [9.217, 2.457, 13.283], [9.063, 9.689, 17.658], [0.833, 5.347, 17.83], [3.252, 6.869, 19.896]]}, "run_times": ["melt and quench of 2 cells with the learned potential PET-MAD, 64 runs (169 atoms): 3,075 to 6,263 s each on 4 vCPUs (AMD EPYC, Intel Xeon).", "r²SCAN relaxation, 128 runs (169 atoms): 196 to 2,552 s each on 16 vCPUs (AMD EPYC, Intel Xeon).", "HSE06 single point, 4 runs (169 atoms): 433 to 587 s each on 16 vCPUs (AMD EPYC)."]}